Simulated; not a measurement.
{"formula": "Ba2Pt6BP", "space_group": "R-3m", "property": "plasma frequency and Fermi velocity", "method": {"name": "r²SCAN", "program": "The DFT code and BoltzTraP2 26.3.1", "known_error": "In our tests on 28 metals, its plasma frequencies missed the measured ones by 13% in the median and were mostly too high, most of all in the magnets Fe and FeSn, at 1.7 and 2.6 times the measured."}, "notes": ["BoltzTraP2 interpolated the bands from 891 irreducible k-points. The sums over the Fermi surface are at 300 K, without spin–orbit coupling. The plasma frequency is Drude's, unscreened. All electrons are taken to have one mean free path λ, which isn't calculated. Correlations that make electrons heavier are left out."], "values": {"plasma_frequency_eV": 2.0, "rms_fermi_velocity_1e5_m_per_s": 2.81, "resistivity_times_mean_free_path_1e-16_ohm_m2": 40.0, "lowest_plasma_frequency_eV": 1.32, "highest_plasma_frequency_eV": 2.27, "resistivity_times_mean_free_path_along_best_axis_1e-16_ohm_m2": 32.1, "resistivity_times_mean_free_path_along_worst_axis_1e-16_ohm_m2": 78.3}, "structure": {"cell": {"a": 6.329, "c": 16.456}, "sites": [["Ba", "6c", 0, 0, 0.2108], ["Pt", "18h", 0.1454, 0.8546, 0.6126], ["B", "3a", 0, 0, 0], ["P", "3b", 0, 0, 0.5]], "relaxed_in": "r²SCAN", "starting_structure": "a calculated one from the Alexandria database"}, "ground_state": {"method": "r²SCAN", "program": "dft", "energy_above_hull_meV_per_atom": 77, "magnetic_order": "none"}, "notes_on_the_results": {"notes": ["The plasma frequency is 2.27 eV in the ab plane and 1.32 along c, with a root mean square of 2.00. On their own k-mesh, these sums have 0.37 states per eV and atom at the Fermi level.", "The resistivity times λ is 32.1 × 10⁻¹⁶ Ω m² in the ab plane and 78.3 along c, with a harmonic mean of 40.0."]}, "run_times": {"this_property": ["r²SCAN single point with band energies (10 atoms, 320 k-points, bands at 49 k-points): 20 s on 4 vCPUs (Intel Xeon).", "r²SCAN single point with band energies, 6 runs (10 atoms, 320 k-points): from 10 s (bands at 146 k-points) to 33 s (bands at 891 k-points) on 16 vCPUs, summing to 1.8 min.", "BoltzTraP2, band interpolation and Boltzmann transport, 4 runs (10 atoms): from 3 s (4 bands, 49 irreducible k-points) to 9 s (6 bands, 891 irreducible k-points) on 4 vCPUs (AMD EPYC), summing to 22 s.", "Together these used 32 vCPU-minutes."]}}